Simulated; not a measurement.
{"formula": "MgCu8In3", "space_group": "R3m", "property": "relaxed structure and formation energy", "method": {"name": "r²SCAN", "program": "dft", "known_error": "On alloys and other crystals with few anions or none in our tests, it missed measured formation enthalpies by 0.05 eV per atom and volumes by 1.5% on average. Its competing phases and elements may have used any of our builds. Put on one zero, their energies agreed within 0.13 meV per atom in nine of ten, but about one magnetic run in fifty ended in another state."}, "notes": ["A learned potential took the relaxation's first steps, and DFT finished it. No distortion of lower symmetry was looked for, except any that an order of spins or orbitals brings, so the crystal may be unstable against one.", "The hull is built from a list of measured and predicted phases of these elements, in the same method. Most of those were relaxed by a learned potential and then loosely by DFT, which in a few left the potential's cell as it was.", "In our tests the cohesive energies of 22 transition metals missed by 0.4 eV per atom on average, and a compound carries its elements' errors in proportion.", "The states at the Fermi level are averaged over about 0.1 eV.", "A label such as Cu1 counts that element's sites, in the structure's order.", "The formation energy is relative to hcp Mg, fcc Cu and tetragonal In.", "Our list of phases has no other structure of this formula, so none was compared."], "values": {"formation_energy_eV_per_atom": -0.076, "energy_above_hull_meV_per_atom": 5, "cohesive_energy_eV_per_atom": 3.41, "band_gap_eV": 0.0, "states_at_fermi_level_per_eV_per_atom": 0.33, "unenhanced_sommerfeld_coefficient_mJ_per_K2_per_mol_of_atoms": 0.78, "density_g_per_cm3": 8.42, "volume_Å3_per_atom": 14.42, "magnetic_order": "none", "dimensions_of_bonding": 3, "is_polar": true, "nearest_neighbours_Å": {"Cu–Cu": 2.47, "Cu–In": 2.86, "Mg–Cu": 2.89}, "neighbours": {"Mg": "12 Cu (3 at 2.89, 3 at 2.90 and 6 at 2.91 Å) and 4 In (1 at 3.00 and 3 at 3.01 Å)", "Cu1": "6 Cu (3 at 2.49 and 3 at 2.50 Å) and 6 In (3 at 2.91 and 3 at 2.92 Å) [icosahedron]", "Cu2": "6 Cu (3 at 2.47 and 3 at 2.48 Å), 3 In at 2.90 Å and 3 Mg at 2.90 Å [icosahedron]", "Cu3": "6 Cu (3 at 2.47, 2 at 2.48 and 1 at 2.50 Å), 4 In (1 at 2.86, 2 at 2.88 and 1 at 2.95 Å) and 2 Mg at 2.91 Å [icosahedron]", "Cu4": "6 Cu (2 at 2.47, 3 at 2.48 and 1 at 2.49 Å), 1 Mg at 2.89 Å and 5 In (2 at 2.90, 2 at 2.93 and 1 at 3.00 Å) [icosahedron]", "In1": "12 Cu (3 at 2.86, 3 at 2.90 and 6 at 2.93 Å), 3 Mg at 3.01 Å and 1 In at 3.08 Å", "In2": "12 Cu (6 at 2.90, 3 at 2.91 and 3 at 2.95 Å) and 4 In (3 at 3.07 and 1 at 3.08 Å)", "In3": "12 Cu (6 at 2.88, 3 at 2.92 and 3 at 3.00 Å), 1 Mg at 3.00 Å and 3 In at 3.07 Å"}, "lowest_mixture_of_other_formulas": [{"formula": "MgCu4In", "space_group": "F-43m", "share_of_atoms": 0.5, "formation_energy_eV_per_atom": -0.121, "structure_is_from": "the Materials Project"}, {"formula": "Cu7In3", "space_group": "P-1", "share_of_atoms": 0.351, "formation_energy_eV_per_atom": -0.038, "structure_is_from": "the Materials Project"}, {"formula": "Cu10In7", "space_group": "C2/m", "share_of_atoms": 0.149, "formation_energy_eV_per_atom": -0.051, "structure_is_from": "the Materials Project"}], "energy_above_that_mixture_meV_per_atom": 5}, "structure": {"cell": {"a": 4.954, "c": 24.423}, "sites": [["Mg", "3a", 0, 0, 0], ["Cu", "3a", 0, 0, 0.1865], ["Cu", "3a", 0, 0, 0.6866], ["Cu", "9b", 0.167, 0.833, 0.2705], ["Cu", "9b", 0.1669, 0.8331, 0.7695], ["In", "3a", 0, 0, 0.3719], ["In", "3a", 0, 0, 0.498], ["In", "3a", 0, 0, 0.8773]], "relaxed_in": "r²SCAN", "before_relaxation": {"source": "a calculated one from the Alexandria database", "space_group": "R3m", "cell": {"a": 5.037, "c": 24.595}, "sites": [["Mg", "3a", 0, 0, 0], ["Cu", "3a", 0, 0, 0.1863], ["Cu", "3a", 0, 0, 0.6862], ["Cu", "9b", 0.1668, 0.8332, 0.2701], ["Cu", "9b", 0.1669, 0.8331, 0.7691], ["In", "3a", 0, 0, 0.3711], ["In", "3a", 0, 0, 0.4975], ["In", "3a", 0, 0, 0.8771]]}}, "notes_on_the_results": {"notes": ["The relaxed crystal is itself among the listed phases, one from Alexandria.", "No lower state came from starting with parallel spins."]}, "run_times": {"relaxation_and_ground_state": ["The learned potential PET-MAD, first guess at the structure, which DFT may not use (12 atoms): 12 s on 4 vCPUs (AMD EPYC).", "r²SCAN single point, 5 runs (12 atoms): from 16 s (64 k-points, spin-polarised) to 49 s (500 k-points) on 4 vCPUs (AMD EPYC), summing to 2.5 min.", "r²SCAN relaxation (12 atoms, 256 k-points, 6 steps): 15 s on 16 vCPUs (AMD EPYC).", "r²SCAN single point with band energies (12 atoms, 256 k-points, bands at 150 k-points): 18 s on 16 vCPUs (AMD EPYC).", "Together these used 19 vCPU-minutes."]}}